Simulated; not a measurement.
{"formula": "AuNpO2(TeO3)2", "space_group": "C2/m", "property": "refractive index and optical absorption", "method": {"name": "r²SCAN+rVV10 by independent particles, moved to HSE06's gap, without excitons, local fields, phonons or spin–orbit coupling", "program": "dft", "known_error": "In our tests on 54 crystals with direct gaps over 1.2 eV, it missed the refractive index measured below the gap by 3% on average, while Abbe numbers were about a quarter too high, and absorption near the edge was often only half the measured."}, "notes": ["The onsets share the error of HSE06's gap. In our three tests on gaps that end in an empty f level, HSE06 without spin–orbit coupling lay 0 to 1.1 eV above the measured optical gap.", "Coordinates of k are in the reciprocal axes of the conventional cell.", "The remaining notes are on the crystal's structure and ground state.", "The ground state's two gaps alone don't show whether spin–orbit coupling has inverted the bands.", "Where empty 5f levels set the gap, that in r²SCAN+rVV10 can be far narrower than a hybrid functional's, and we haven't tested it against measurement.", "With spin–orbit coupling a gap in r²SCAN+rVV10 is usually too narrow, unless the bands are inverted, so it needn't be nearer the real one than the gap without."], "caution": "Some of these results are doubtful; see the notes after them.", "values": {"refractive_index_at_long_wavelengths": 2.33, "electronic_permittivity": 5.43, "refractive_index_at_589_nm": 2.47, "refractive_index_at_589_nm_by_polarisation": {"at 34° from c": 2.35, "at 13° from a": 2.45, "along b": 2.6}, "birefringence_at_long_wavelengths": 0.223, "birefringence_at_589_nm": 0.247, "abbe_number": null, "onset_of_direct_absorption_at_1_per_μm_eV": 1.55, "onset_above_band_gap_eV": 0.02, "onset_of_direct_absorption_at_10_per_μm_eV": 1.57, "direct_absorption_at_589_nm_per_μm": 6.6, "efficiency_of_an_ideal_solar_cell_0.5_μm_thick_by_direct_absorption_percent": 30.4}, "structure": {"cell": {"a": 11.865, "b": 5.707, "c": 5.989, "beta": 111.23}, "sites": [["Au", "2a", 0, 0, 0], ["Np", "2d", 0, 0.5, 0.5], ["Te", "4i", 0.2314, 0, 0.7479], ["O", "4i", 0.1705, 0, 0.996], ["O", "4i", 0.4659, 0, 0.1879], ["O", "8j", 0.1363, 0.2355, 0.5448]], "relaxed_in": "r²SCAN+rVV10", "starting_structure": "a calculated one from the Alexandria database"}, "ground_state": {"method": "r²SCAN+rVV10", "program": "dft", "energy_above_hull_meV_per_atom": 151, "magnetic_order": "none"}, "notes_on_the_results": {"notes": ["Every transition is moved up by 1.16 eV, which makes the least direct gap 1.55 eV, as in HSE06. That is also its band gap, to within 0.02 eV.", "The transition across r²SCAN+rVV10's least direct gap, at the zone-boundary point k = (0.5, 0.5, −0.5), is weak: its Kane energy 2|p|²/m is 0.02 eV, as a mean over polarisations. No transition at that point up to 3.0 eV higher has a mean Kane energy of 1 eV. But absorption is strong just above that gap, so the transition across the least direct gap doesn't describe the edge.", "Some polarisation reaches 1 per μm at 1.55 eV, and at 1.64 eV all of them do, a spread of 0.09 eV. The first polarisation lies along b and the last perpendicular to the bc plane, 90° apart.", "Up to 9 eV, the mean ε₂, smoothed by 0.1 eV, has 6 peaks, of which the lowest in energy and the most prominent are 2.6 at 1.6 eV, 1.9 at 2.5 eV, 4.7 at 3.9 eV and 5.1 at 7.0 eV.", "Light of 589 nm lies above the direct gap, so the index there is the real part of a complex one, which we haven't tested and which can change fast with the wavelength. The mean index doesn't rise from 656 nm to 486, where it is 2.26 and 2.12, so it has no Abbe number.", "Sunlight (AM1.5G) offers 27.9 mA/cm² above the band gap of 1.53 eV, of which a film 500 nm thick on a mirror, with no reflection at its front, absorbs 26.8. With only the radiative loss of a perfect absorber with that gap, a film's efficiency would be 30.4%. That is as uncertain as the absorption near the edge.", "The shift exceeds the gap that it corrects, so the strength of the absorption near the edge is uncertain. Local fields would lower the index and the absorption most for light polarised perpendicular to its layers. In our tests on four layered semiconductors, that index less the one within the layers was 0.2 to 0.6 too high, so a large birefringence may be half the real one, and a small one many times too small or of the wrong sign. With an empty 5f shell, the real absorption can begin far under HSE06's gap. UO₃'s begins about 1 eV under it (Wei et al., Chem. Sci. 16, 6744, 2025), and uranyl salts absorb from 2.5 eV (Skrodzki et al., Sci. Rep. 8, 11629, 2018), though our HSE06 gives UO₂F₂ a gap of 5.0 eV. If p, d or f levels of Au, Np and Te form a band edge, spin–orbit coupling mixes them, which can brighten a weak or forbidden transition, though not one that parity forbids, and can shrink the spread between polarisations. r²SCAN+rVV10 misplaces the f levels of Np, so the transitions from or to them are unreliable.", "Spin–orbit coupling, which is left out, narrows the least direct gap by 0.47 eV, and may move the onsets by as much. The absorption at 589 nm could then be much stronger. A solar cell's efficiency could be far from this one."]}, "run_times": {"this_property": ["HSE06 single point with band energies (12 atoms, 100 k-points, bands at 5 k-points): 3.5 min on 16 vCPUs (Intel Xeon).", "r²SCAN+rVV10 single point with independent-particle optics, 2 runs (12 atoms, 180 k-points): 39 s (1 k-point for the optics, 27 empty bands) and 5.1 min (52 empty bands, k·p interpolation between the k-points) on 16 vCPUs (Intel Xeon).", "Together these used 2.5 vCPU-hours."]}}